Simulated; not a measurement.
{"formula": "CsPbCl3", "space_group": "Pm-3m", "property": "the elastic constants, and the bulk, shear and Young's moduli", "method": {"name": "small strains, starting from the crystal as relaxed in optB86b-vdW", "program": "VASP 6.6.1", "run_in": "optB86b-vdW", "as_run": ["VASP strained the relaxed crystal, in optB86b-vdW."], "in_general": "The cell is strained slightly along each independent direction, its atoms are relaxed, and the elastic constants are read from the stresses, in the ground state's own method and magnetic order. The moduli are Hill's means for a dense polycrystal at 0 K. They say how a perfect crystal gives at first, and nothing of when it yields or breaks. Our DFT code, VASP or ABINIT gives the forces and stresses, and our own scripts fit the constants to them. Outside our DFT code they also relax the atoms, and they correct VASP's stress for its cutoff."}, "notes": ["VASP strained the relaxed crystal, in optB86b-vdW."], "caution": "Some of these results are doubtful; see the notes after them.", "values": {"bulk_modulus_in_GPa": 25, "shear_modulus_in_GPa": 11, "Young's_modulus_in_GPa": 28}, "structure": {"cell": {"a": 5.644}, "sites": [["Cs", "1a", 0, 0, 0], ["Pb", "1b", 0.5, 0.5, 0.5], ["Cl", "3c", 0, 0.5, 0.5]], "relaxed_in": "optB86b-vdW", "starting_structure": "a calculated one from the Materials Project"}, "notes_on_the_results": {"notes": ["Elastic constants in GPa (atoms relaxed under strains of about 1%): C₁₁ = 59.7, C₁₂ = 8.0, C₄₄ = 5.3.", "A polycrystal, by Hill's mean: bulk modulus 25.2 GPa, shear modulus 10.6 GPa, Young's modulus 27.9 GPa, Poisson's ratio 0.32. The crystal is so anisotropic that the mean is only a rough guide, since Reuss's and Voigt's bounds put the shear modulus between 7.7 and 13.5 GPa."]}, "run_times": {"this_calculation": ["The learned potential PET-OMat, finite-difference Hessian to precondition DFT's relaxation, 2 runs (5 atoms): 1 s each on 4 vCPUs (AMD EPYC).", "VASP, optB86b-vdW relaxation in a fixed cell for the elastic constants, 2 runs (5 atoms, 5×5×5 k-mesh, 1 step): 41 to 45 s each on 16 vCPUs.", "Together these used 23 vCPU-minutes."]}}